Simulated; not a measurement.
{"formula": "MgCdSi2As4", "space_group": "I-4", "property": "point defect", "of": {"defect": "C on As's site"}, "method": {"name": "HSE06 supercell at one k-point, with the atoms held where r²SCAN left them after a search in PBEsol, and corrected for its size", "program": "VASP 6.6.1, with our DFT code for the band gap and the permittivities, and pydefect 0.10.1 for the correction"}, "notes": ["Charges from +1 to −1 were calculated, in a supercell of 48 atoms whose images lie 10.8 Å apart. There, at one mean-value k-point, away from Γ, VASP relaxed nine defect structures with PBEsol, and then, with r²SCAN, the best at each charge that the defect held. A relaxation stops, often at its first step in the second functional, once it is predicted to gain under 4 meV more in the first or 8 meV in the second, and that gain is counted. One that runs out of steps may have up to 50 meV left. The size correction (after Kumagai and Oba) uses a static permittivity of 12.0 to 12.3 by axis.", "Only the nearest neighbours are listed, so longer bonds may be left out.", "The remaining notes are on the crystal's structure and ground state.", "The gap in r²SCAN is typically 20 to 30% too narrow, by our tests."], "caution": "Some of these results are doubtful; see the notes after them.", "values": {"host_band_gap_eV": 1.88, "stable_charges": [0, -1], "transition_levels": [{"charges": "0/-1", "above_valence_band_eV": null, "below_conduction_band_eV": null}]}, "structure": {"cell": {"a": 5.913, "c": 10.823}, "sites": [["Mg", "2a", 0, 0, 0], ["Cd", "2c", 0, 0.5, 0.25], ["Si", "2b", 0, 0, 0.5], ["Si", "2d", 0, 0.5, 0.75], ["As", "8g", 0.2114, 0.2535, 0.6229]], "relaxed_in": "r²SCAN", "starting_structure": "a calculated one from the Open Quantum Materials Database"}, "ground_state": {"method": "r²SCAN", "program": "our DFT code", "energy_above_hull_meV_per_atom": 0, "magnetic_order": "none"}, "notes_on_the_results": {"notes": ["VASP then ran HSE06 on two of the defect's structures and on the perfect cell, with the atoms held. Those are the states that were stable in r²SCAN or might become so, and the hybrid hasn't tested any other charge. The valence-band top is the perfect cell's highest level, moved by r²SCAN's step from its k-point to the true top, and the gap of 1.9 eV is HSE06's by our DFT code.", "A carrier is widely spread in the hybrid. In so small a cell its exchange with itself and the size correction then make its level too deep, so that isn't settled. In our tests such acceptors came out 0.15 to 0.35 eV deeper than measured.", "As the Fermi level rises through the gap, the defect's charge goes from 0 to −1. (0/−1) isn't settled, and came out 0.12 eV above the valence-band top and 1.76 eV below the conduction-band bottom. No positive state was found to be stable in the gap.", "Counting from the valence-band top, the study from r²SCAN's energies, in the same gap, has (0/−1) shallow, about 0.033 eV from the valence-band top by a hydrogen-like model.", "At a charge of −1, it has 2 Si at 1.85 Å, 1 Mg at 2.22 Å and 1 Cd at 2.34 Å, where As had 2 Si at 2.36 Å, 1 Mg at 2.61 Å and 1 Cd at 2.66 Å. At a charge of 0, with one unpaired electron and 49% of the atoms' spin on six As, it has 2 Si at 1.85 Å, 1 Mg at 2.21 Å and 1 Cd at 2.33 Å, where As had 2 Si at 2.36 Å, 1 Mg at 2.61 Å and 1 Cd at 2.66 Å.", "At a charge of 0 a carrier has a wide orbital, which in so small a cell gains up to 0.12 eV too much by exchange with itself, so it may be bound that much less."], "on_the_method": {"known_error": "Only two deep acceptors' levels were checked, which were 0.06 and 0.13 eV deeper than measured."}}, "run_times": {"this_property": ["Our DFT code, r²SCAN single point (8 atoms, 4×4×4 k-mesh): 8 s on 4 vCPUs (Intel Xeon 6975P-C).", "Our DFT code, HSE06 single point with band energies (8 atoms, 4×4×4 k-mesh, bands at 4 k-points): 51 s on 16 vCPUs (Intel Xeon).", "Our DFT code, r²SCAN single point with band energies (8 atoms, 5×5×5 k-mesh, bands at 4 k-points): 10 s on 4 vCPUs (Intel Xeon Platinum 8259CL).", "Our DFT code, r²SCAN DFPT Γ-point phonons, permittivity and Born charges with their ground state (8 atoms, 75 k-points, 7×7×7 k-mesh for the density and further k-points of its own for the field's response): 2.8 min on 4 vCPUs (Intel Xeon 6975P-C).", "pydefect, finite-size charge corrections, 11 runs: 2 to 3 s each on 4 vCPUs, summing to 29 s.", "Its runs, timed or not, include those on the perfect crystal, and the semilocal search for the defect's structures."]}}